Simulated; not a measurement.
{"formula": "Cs2PdPu3O12", "space_group": "C2/m", "property": "relaxed structure and formation energy", "method": {"name": "r²SCAN", "program": "dft", "known_error": "On compounds of Pa to Cm in our tests, with or without rVV10, it missed over 50 measured formation enthalpies by 0.07 to 0.08 eV per atom and 147 volumes by 2.2% on average."}, "notes": ["A learned potential took the relaxation's first steps, and DFT finished it. No distortion of lower symmetry was looked for, except any that an order of spins or orbitals brings, so the crystal may be unstable against one.", "The values with spin–orbit coupling rest on a further run, with no atom moved and the spins started along c. All the others leave it out. With Pa to Cm we haven't tested the coupling's effect on the formation energy against measurement, and it can differ much between functionals and between programs.", "The hull is built from a list of measured and predicted phases of these elements, in the same method. Most of those were relaxed by a learned potential and then loosely by DFT, which in a few left the potential's cell as it was.", "In our tests the cohesive energies of 22 transition metals missed by 0.4 eV per atom on average, and a compound carries its elements' errors in proportion.", "In our tests the cohesive energies of Th to Cm missed by up to 1 eV per atom.", "The density takes Pu's mass number as 244.", "A label such as Pu1 counts that element's sites, in the structure's order.", "The formation energy is relative to bcc Cs, fcc Pd (ferromagnetic in r²SCAN, unlike the real metal; the moments lower that metal by about 10 meV per Pd atom), distorted δ-Pu (not its usual form, antiferromagnetic in r²SCAN, unlike the real metal) and O₂ molecules.", "Our list of phases has no other structure of this formula, so none was compared.", "A partly filled 5f shell has several states in r²SCAN, and a calculation can end in one that is up to 0.1 eV per atom above the lowest, with another gap and another ranking of the magnetic orders. An order of the 5f electrons can distort a crystal far more here than it really does: in our tests it strained a cubic one by 3.5%.", "The moments on plutonium are the spins alone, without the orbital moment, which opposes the spin and is usually as large or larger. The real moments on plutonium, and their order, may be quite different, or they may vanish.", "Plutonium has no stable isotope, so this crystal is radioactive.", "r²SCAN can choose the wrong magnetic order, or give one to a crystal that really has none."], "caution": "Some of these results are doubtful; see the notes after them.", "structure": {"cell": {"a": 12.61, "b": 7.823, "c": 7.49, "beta": 121.57}, "sites": [["Cs", "4i", 0.3679, 0, 0.616], ["Pd", "2a", 0, 0, 0], ["Pu", "2c", 0, 0, 0.5], ["Pu", "4e", 0.25, 0.25, 0], ["O", "4i", 0.0612, 0, 0.3017], ["O", "4i", 0.3201, 0, 0.0759], ["O", "8j", 0.1256, 0.1795, 0.6662], ["O", "8j", 0.1266, 0.1926, 0.0623]], "relaxed_in": "r²SCAN", "before_relaxation": {"source": "a calculated one from the Alexandria database", "space_group": "R-3m", "cell": {"a": 7.869, "c": 18.024}, "sites": [["Cs", "6c", 0, 0, 0.3739], ["Pd", "3a", 0, 0, 0], ["Pu", "9d", 0.5, 0, 0.5], ["O", "18h", 0.127, 0.873, 0.9372], ["O", "18h", 0.1276, 0.8724, 0.1911]]}}, "values": {"formation_energy_eV_per_atom": -2.212, "energy_above_hull_meV_per_atom": 72, "cohesive_energy_eV_per_atom": 4.95, "band_gap_eV": 0.13, "gap_is_direct": false, "least_direct_gap_eV": 0.34, "density_g_per_cm3": 6.84, "volume_Å3_per_atom": 17.49, "magnetic_order": "ferrimagnetic", "kind_of_order_is_decided_in_this_method": false, "net_moment_μB_per_formula_unit": 4.0, "formation_energy_with_spin_orbit_eV_per_atom": -2.299, "band_gap_with_spin_orbit_eV": 0.09, "dimensions_of_bonding": 3, "is_polar": false, "nearest_neighbours_Å": {"Pu–O": 1.9, "Pd–O": 1.97, "Cs–O": 3.31}, "neighbours": {"Cs": "10 O at 3.31 to 3.79 Å [8 more O at 3.94 to 4.02 Å]", "Pd": "6 O (2 at 1.97 and 4 at 2.06 Å) [PdO₆ octahedron, angles 86 to 94°]", "Pu1": "6 O (4 at 1.99 and 2 at 2.00 Å) [PuO₆ octahedron]", "Pu2": "6 O (2 at 1.90, 2 at 2.10 and 2 at 2.22 Å) [PuO₆ octahedron, uneven bonds]", "O1 and O4": "1 Pd at 1.97 to 2.06 Å, 1 Pu at 1.90 to 2.00 Å and 1 Cs at 3.31 to 3.38 Å", "O2": "2 Pu at 2.10 Å (138° apart) and 3 Cs (1 at 3.36, 1 at 3.77 and 1 at 3.79 Å)", "O3": "2 Pu at 1.99 and 2.22 Å (138° apart) and 2 Cs at 3.31 and 3.56 Å"}, "shortest_distances_of_other_pairs_Å": {"Pd–Pu": 3.71, "Pu–Pu": 3.91}, "lowest_mixture_of_other_formulas": [{"formula": "CsPuO4", "space_group": "P2_1/c", "share_of_atoms": 0.667, "formation_energy_eV_per_atom": -2.418, "structure_is_by_analogy": true}, {"formula": "PdO2", "space_group": "Pnnm", "share_of_atoms": 0.167, "formation_energy_eV_per_atom": -0.449, "structure_is_by_analogy": true}, {"formula": "PuO2", "space_group": "Fm-3m", "share_of_atoms": 0.167, "formation_energy_eV_per_atom": -3.581, "structure_is_from": "the Materials Project"}], "energy_above_that_mixture_meV_per_atom": 72}, "notes_on_the_results": {"notes": ["The crystal's relaxation began in space group R-3m with 18 atoms in the primitive cell, and didn't keep that symmetry.", "Through its 6 O, Pd shares corners with 6 Pu. Through its 6 O, each Pu shares corners with 2 Pd and 4 Pu (Pu–O–Pu 138°). That count leaves out Cs.", "Against the structure on which the magnetic orders were first compared, the lowest one's relaxation strains the crystal by up to 1.1% and shifts atoms by up to 0.13 Å.", "The magnetic order is in doubt, since the runs that ranked the orders may have filled the orbitals differently.", "The band gap is indirect, from Γ to a point near k = (1.05, 0, −0.33). Both edges of the gap belong to the majority spin. The least direct gap within one spin lies at Γ. r²SCAN puts the filled 5f levels of plutonium too high and the empty ones too low, so the real gap may be much wider than r²SCAN's, as it was by 1.5 to 2 eV in our tests of three dioxides. Here k is in the reciprocal axes of the conventional cell.", "Spin–orbit coupling changes the gap by at most a third, and on average narrows the direct gaps by under a third of the least one, so the bands are taken not to be inverted by it."]}, "run_times": {"relaxation_and_ground_state": ["The learned potential PET-OMat, first guess at the structure, which DFT may not use (18 atoms): 9 s on 4 vCPUs (Intel Xeon).", "r²SCAN single point, 4 runs (18 atoms): from 54 s (3×3×3 k-mesh, spin-polarised) to 95 s (4×4×4 k-mesh, spin-polarised, light settings) on 4 vCPUs (Intel Xeon), summing to 5.1 min.", "r²SCAN single point, 19 runs (spin-polarised): from 23 s to 14 min (both of those: 36 atoms, 32 k-points, light settings) on 16 vCPUs (Intel Xeon), summing to 50 min.", "r²SCAN relaxation, 2 runs (18 atoms, 5×5×5 k-mesh, spin-polarised): 98 s (6 steps) and 8.2 min (13 steps) on 16 vCPUs (Intel Xeon).", "r²SCAN single point with band energies, 3 runs (18 atoms, spin-polarised): from 41 s (48 k-points, bands at 15 k-points) to 1.9 min (5×5×5 k-mesh, bands at 146 k-points) on 16 vCPUs (Intel Xeon), summing to 3.4 min.", "r²SCAN+SOC single point with band energies, 2 runs (18 atoms, 48 k-points): 6.9 min (bands at 15 k-points) and 20 min (with a search for the band edges over many further k-points) on 16 vCPUs (Intel Xeon).", "Together these used 25 vCPU-hours."]}}